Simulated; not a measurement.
{"formula": "C6H18Cl2MnN18O4", "space_group": "P3", "property": "orbital make-up of the electronic states", "method": {"name": "r²SCAN+rVV10, with Löwdin's projections of the states", "program": "our DFT code", "known_error": "In our tests on 61 crystals, our DFT code and VASP agreed within 0.05 eV on a centre and 1 point on a share nine times in ten, but another choice of orbitals often changes a share by 10 to 60% of itself, and typically moves a centre by 0.1 eV, or by 0.3 for an early metal's d and 0.7 for a metal's p."}, "notes": ["Our DFT code projects the states on free atoms' orbitals, made orthogonal by Löwdin's method, and our own script averages over energy, so counts and shares are approximate.", "A shell's centre is the mean energy of the middle 80% of its filled states, over all its element's atoms, and its marks are the means around their 10% and 90% points. Its count includes its share of the bonds, so a formally empty shell has one too.", "Energies are from the valence-band top, and states are counted down to −12 eV. A shell may have gaps between its marks, so its centre is a mean and needn't be a level. Weight in a distant band can pull a mark far out, and the centre too.", "The shares of the highest filled and the lowest empty state are means over any states that are degenerate with them. Those within 0.3 eV can differ, since a flatter band nearby can outweigh that state.", "The rest of the states lies in shells that aren't named, such as most elements' outer s, or in no orbital, as between the atoms. Most metals' empty p shells aren't projected on, so their neighbours' counts and shares take in part of that weight.", "The remaining notes are on the crystal's structure and ground state.", "Without a U, the gap in r²SCAN+rVV10 of a compound with moments on an open d shell can be several times too narrow.", "r²SCAN+rVV10 can choose the wrong magnetic order, or give one to a crystal that really has none."], "caution": "Some of these results are doubtful; see the notes after them.", "structure": {"cell": {"a": 9.263, "c": 6.138}, "sites": [["Mn", "1a", 0, 0, -0.0084], ["C", "3d", 0.0637, 0.4103, 0.5997], ["C", "3d", 0.3277, 0.025, 0.9205], ["O", "1b", "1/3", "2/3", 0.8813], ["O", "3d", 0.1914, 0.6776, 0.1961], ["N", "3d", 0.0372, 0.2184, 0.8233], ["N", "3d", 0.0935, 0.2876, 0.6174], ["N", "3d", 0.2415, 0.1246, 0.2098], ["N", "3d", 0.3602, 0.0851, 0.1253], ["N", "3d", 0.4359, 0.0124, 0.7841], ["N", "3d", 0.4671, 0.3963, 0.8287], ["H", "3d", 0.0289, 0.6509, 0.8254], ["H", "3d", 0.0928, 0.4927, 0.4617], ["H", "3d", 0.2163, 0.0815, 0.3662], ["H", "3d", 0.2916, 0.251, 0.2118], ["H", "3d", 0.4811, 0.1616, 0.1714], ["H", "3d", 0.4806, 0.3314, 0.7032], ["Cl", "1b", "1/3", "2/3", 0.1171], ["Cl", "1c", "2/3", "1/3", 0.4234]], "relaxed_in": "r²SCAN+rVV10", "starting_structure": "a measured one from the Crystallography Open Database"}, "values": {"filled_shells": {"Mn 3d": {"electrons_per_atom": 5.2, "centre_eV": -1.89, "lower_mark_eV": -4.7, "upper_mark_eV": 0.0}, "C 2p": {"electrons_per_atom": 2.0, "centre_eV": -6.67, "lower_mark_eV": -10.3, "upper_mark_eV": -2.3}, "O 2p": {"electrons_per_atom": 4.6, "centre_eV": -4.75, "lower_mark_eV": -9.4, "upper_mark_eV": -2.5}, "N 2p": {"electrons_per_atom": 3.5, "centre_eV": -6.14, "lower_mark_eV": -10.4, "upper_mark_eV": -2.1}, "H 1s": {"electrons_per_atom": 0.5, "centre_eV": -8.38, "lower_mark_eV": -10.6, "upper_mark_eV": -4.1}, "Cl 3p": {"electrons_per_atom": 3.5, "centre_eV": -3.58, "lower_mark_eV": -9.5, "upper_mark_eV": -2.4}}, "shares_within_0.3_eV_of_the_valence_band_top_percent": {"Mn 3d": 61, "N 2p": 26, "C 2p": 1, "H 1s": 1, "the rest": 10}, "shares_within_0.3_eV_of_the_conduction_band_bottom_percent": {"Mn 3d": 62, "C 2p": 16, "N 2p": 14, "H 1s": 1, "the rest": 7}, "shares_of_the_highest_filled_state_percent": {"Mn 3d": 61, "N 2p": 26, "C 2p": 1, "H 1s": 1, "the rest": 10}, "shares_of_the_lowest_empty_state_percent": {"Mn 3d": 52, "C 2p": 21, "N 2p": 19, "H 1s": 1, "the rest": 7}, "other_spins_edge_below_the_valence_band_top_eV": 1.28, "other_spins_edge_above_the_conduction_band_bottom_eV": 0.4, "top_and_bottom_have_opposite_spins": true}, "ground_state": {"method": "r²SCAN+rVV10", "program": "our DFT code", "energy_above_hull_meV_per_atom": 440, "magnetic_order": "ferromagnetic", "kind_of_order_is_decided_in_this_method": false}, "notes_on_the_results": {"notes": ["What a shell has below the lowest energy that is counted, as in the 2s bands of N, O and F, is left out, so its count can be short. That limit may run through a band here, so the marks and centres of C 2p, N 2p and H 1s may depend on it.", "The remaining notes are on the crystal's structure and ground state.", "Its volume ends 6% smaller than in the measured structure from which it began. The calculation leaves out thermal and zero-point expansion.", "The magnetic order is undecided, since the lowest states are too close to rank with confidence."]}, "run_times": {"this_property": ["Our DFT code, r²SCAN+rVV10 single point with density of states (49 atoms, 36 k-points, 441-point k-mesh for the density of states, spin-polarised): 3.2 min on 16 vCPUs (AMD EPYC)."]}}